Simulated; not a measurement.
{"formula": "CuSn2As3", "space_group": "Cc", "property": "phonon spectrum", "method": {"name": "harmonic phonons by finite displacements in r²SCAN+rVV10", "program": "The DFT code for the forces and phonopy 4.13 for the dynamical matrices, with our own scripts for the force constants, their interpolation and the sums", "known_error": "In our tests on crystals that r²SCAN makes metals without moments, the entropy at 298 K was typically 2% from the measured one and at worst 13% too low (13 crystals), the highest optical frequency at Γ, without any longitudinal shift, typically 4% and at worst 14% (14), and the zone's boundary wasn't tested. Those tests had phonopy's usual interpolation, and not this one, which hasn't been tested against measurement. It's least sure for the softest sound waves, which it can make too stiff or too soft, and so for the displacements, above all in layers, chains or molecules."}, "notes": ["The force constants are from frozen waves at 6 distinct wavevectors, on a superlattice that is at least 14 Å across.", "The electrons are smeared by 0.15 eV, which weakens any anomaly that comes from the Fermi surface.", "The sums over the modes are given whether or not the crystal survives to each temperature, and leave out anharmonicity, thermal expansion and the electrons' part.", "The k-points can move a metal's low modes far: in our tests a denser mesh raised one by half in one metal, and made a large imaginary one real in another.", "An instability that the Fermi surface causes between the calculated wavevectors could be missed, as could a weak one to a uniform strain.", "The Debye temperature is that of a Debye spectrum with the same mean frequency, and can lie far from the usual one, which rests on the sound waves.", "Wavevectors q are in the reciprocal axes of the conventional cell. After ≡ comes the shortest equivalent one.", "The values leave out spin–orbit coupling."], "caution": "Some of these results are doubtful; see the notes after them.", "structure": {"cell": {"a": 7.182, "b": 12.439, "c": 7.197, "beta": 109.65}, "sites": [["Cu", "4a", 0, 0.0806, 0], ["Sn", "4a", 0.0051, 0.2447, 0.5132], ["Sn", "4a", 0.0246, 0.418, 0.0144], ["As", "4a", 0.353, 0.0829, 0.1248], ["As", "4a", 0.3941, 0.2626, 0.623], ["As", "4a", 0.4086, 0.4317, 0.1547]], "relaxed_in": "r²SCAN+rVV10", "starting_structure": "a calculated one from the Alexandria database"}, "values": {"has_imaginary_modes": false, "highest_frequency_cm-1": 243, "optical_frequencies_at_gamma_cm-1": [45, 47, 62, 62, 71, 72, 84, 87, 88, 90, 147, 147, 152, 155, 167, 182, 183, 191, 192, 207, 209, 211, 212, 217, 219, 222, 223, 225, 227, 229, 232, 234, 241], "frequencies_at_zone_boundary_cm-1": {"q = (0, 0, 1/2)": [38, 38, 40, 40, 65, 65, 67, 67, 86, 86, 89, 89, 107, 107, 149, 149, 156, 156, 183, 183, 190, 190, 209, 209, 217, 217, 219, 219, 222, 222, 227, 227, 234, 234, 237, 237], "q = (1, 0, 0) ≡ (0, 1, 0)": [41, 43, 47, 49, 59, 61, 63, 63, 72, 73, 84, 85, 98, 104, 151, 152, 154, 174, 182, 187, 200, 201, 211, 211, 212, 214, 216, 219, 221, 221, 223, 226, 230, 234, 237, 243], "q = (1/2, 1/2, 0)": [46, 50, 57, 59, 59, 63, 69, 72, 80, 81, 83, 84, 101, 110, 140, 144, 149, 158, 186, 190, 194, 198, 210, 210, 213, 215, 216, 217, 220, 224, 225, 227, 230, 235, 236, 242], "q = (1/2, 1/2, 1/2)": [47, 47, 52, 52, 60, 60, 62, 63, 68, 68, 76, 80, 113, 119, 134, 139, 159, 170, 191, 195, 198, 201, 209, 210, 212, 214, 216, 219, 222, 224, 227, 228, 232, 233, 237, 238], "q = (1, 0, 1/2) ≡ (0, 1, 1/2)": [57, 57, 59, 59, 61, 61, 68, 68, 72, 72, 82, 82, 122, 122, 133, 133, 147, 147, 192, 192, 200, 200, 210, 210, 214, 214, 219, 219, 223, 223, 226, 226, 232, 232, 238, 238]}, "dispersion_cm-1": {"(ζ, 0, 0)": {"ζ = 0": [0, 0, 0, 45, 47, 62, 62, 71, 72, 84, 87, 88, 90, 147, 147, 152, 155, 167, 182, 183, 191, 192, 207, 209, 211, 212, 217, 219, 222, 223, 225, 227, 229, 232, 234, 241], "ζ = 1/2*": [39, 41, 59, 60, 63, 65, 67, 70, 70, 81, 86, 88, 102, 126, 127, 143, 152, 162, 183, 188, 195, 200, 209, 210, 215, 215, 216, 217, 221, 223, 225, 228, 229, 235, 236, 243], "ζ = 1": [41, 43, 47, 49, 59, 61, 63, 63, 72, 73, 84, 85, 98, 104, 151, 152, 154, 174, 182, 187, 200, 201, 211, 211, 212, 214, 216, 219, 221, 221, 223, 226, 230, 234, 237, 243]}, "(0, ζ, 0)": {"ζ = 0": [0, 0, 0, 45, 47, 62, 62, 71, 72, 84, 87, 88, 90, 147, 147, 152, 155, 167, 182, 183, 191, 192, 207, 209, 211, 212, 217, 219, 222, 223, 225, 227, 229, 232, 234, 241], "ζ = 1/2*": [23, 34, 52, 55, 57, 59, 62, 66, 69, 76, 80, 82, 84, 133, 149, 155, 156, 171, 179, 190, 193, 196, 209, 210, 211, 213, 216, 220, 221, 223, 226, 227, 230, 232, 236, 242], "ζ = 1": [41, 43, 47, 49, 59, 61, 63, 63, 72, 73, 84, 85, 98, 104, 151, 152, 154, 174, 182, 187, 200, 201, 211, 211, 212, 214, 216, 219, 221, 221, 223, 226, 230, 234, 237, 243]}, "(0, 0, ζ)": {"ζ = 0": [0, 0, 0, 45, 47, 62, 62, 71, 72, 84, 87, 88, 90, 147, 147, 152, 155, 167, 182, 183, 191, 192, 207, 209, 211, 212, 217, 219, 222, 223, 225, 227, 229, 232, 234, 241], "ζ = 1/4*": [23, 23, 45, 46, 56, 64, 65, 68, 70, 84, 86, 89, 91, 142, 148, 148, 155, 158, 183, 183, 191, 191, 209, 210, 213, 215, 219, 219, 222, 222, 226, 230, 230, 233, 233, 240], "ζ = 1/2": [38, 38, 40, 40, 65, 65, 67, 67, 86, 86, 89, 89, 107, 107, 149, 149, 156, 156, 183, 183, 190, 190, 209, 209, 217, 217, 219, 219, 222, 222, 227, 227, 234, 234, 237, 237]}}, "density_of_states": {"bin_width_cm-1": 20, "percent_of_modes": [0, 2, 11, 17, 6, 2, 4, 8, 2, 10, 17, 20, 2]}, "mean_frequency_cm-1": 152, "mean_frequency_by_element_cm-1": {"Cu": 144, "Sn": 130, "As": 169}, "debye_temperature_of_the_mean_frequency_K": 292, "widest_gap_cm-1": 0, "zero_point_energy_meV_per_atom": 28.3, "vibrational_free_energy_meV_per_atom": {"50 K": 27, "100 K": 22, "200 K": 0, "298 K": -33, "600 K": -178, "1000 K": -430}, "vibrational_entropy_J_per_K_mol_atoms": {"50 K": 5.3, "100 K": 14.1, "200 K": 27.8, "298 K": 37.0, "600 K": 53.9, "1000 K": 66.6}, "isochoric_heat_capacity_J_per_K_mol_atoms": {"50 K": 8.7, "100 K": 16.7, "200 K": 22.2, "298 K": 23.6, "600 K": 24.6, "1000 K": 24.8}, "isochoric_specific_heat_at_298_K_J_per_g_K": 0.27, "mean_on_site_force_constant_N_per_m": {"Cu": 93, "Sn": 154, "As": 147}, "rms_displacement_along_one_axis_at_298_K_Å": {"Cu": 0.115, "Sn": 0.101, "As": 0.1}, "rms_displacement_along_one_axis_at_0_K_Å": {"Cu": 0.049, "Sn": 0.039, "As": 0.043}, "rms_displacement_by_axis_at_298_K_Å": {"Cu": {"a": 0.118, "b": 0.116, "c": 0.111}, "Sn": {"a": 0.101, "b": 0.101, "c": 0.101}, "As": {"a": 0.1, "b": 0.099, "c": 0.1}}}, "ground_state": {"method": "r²SCAN+rVV10", "program": "dft", "energy_above_hull_meV_per_atom": 0, "magnetic_order": "none"}, "notes_on_the_results": {"notes": ["For the interpolation, each force constant is shared among its pair's periodic images, with weights that fall as the seventh power of their distance, and the shares are then adjusted to meet Born and Huang's conditions of rotational invariance and zero stress. That leaves the modes at the superlattice's own wavevectors as they were calculated.", "The zone's boundary is listed only where a wave doubles the cell. The softest mode there has 45% of its kinetic energy on Sn, 41% on As and 13% on Cu.", "The spectrum has no gap wider than 6 cm⁻¹.", "It's calculated as a metal, without LO–TO splitting, so if the real crystal has a gap, the top of each band of modes may be too low.", "The dispersion's lines are in the reciprocal axes of the conventional cell, and run from Γ up to the wave that doubles the primitive cell. A point with * is interpolated, which is least sure for the lowest branches, and can make a real mode imaginary, or an imaginary one real.", "The remaining notes are on the crystal's structure and ground state.", "The ground state's bands, in r²SCAN+rVV10, touch or overlap only slightly, and that functional can close a real gap."]}, "run_times": {"this_property": ["r²SCAN+rVV10 single point, 163 runs: from 16 s (12 atoms, 6×6×6 k-mesh) to 2.7 min (24 atoms, 108 k-points) on 16 vCPUs, summing to 2.9 h.", "phonopy, phonon spectrum and thermal properties from given force constants (12 atoms): 2 s on 4 vCPUs (AMD EPYC).", "phonopy, phonon spectrum and thermal properties from given force constants (12 atoms): 2 s on 1 vCPU (Intel Xeon).", "phonopy, phonon density of states from given force constants (12 atoms): 1 s on 1 vCPU (Intel Xeon).", "phonopy, phonon dispersion from given force constants (12 atoms): 1 s on 1 vCPU (Intel Xeon).", "Together these used 46 vCPU-hours."]}}